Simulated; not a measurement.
{"formula": "Pt2SeS", "space_group": "P-4m2", "property": "piezoelectric response", "method": {"name": "r²SCAN, from the Berry phases and stresses of strained cells, the Born charges and the vibrations at Γ, at 0 K", "program": "dft", "known_error": "In our tests of r²SCAN on three crystals like wurtzite, d₃₃ was 2 to 20% from the measured one, and a soft crystal's coefficients, or those whose electrons' and atoms' parts largely cancel, can be much further off."}, "notes": ["The coefficients are the independent ones of one domain, in Voigt's notation, with x along a and y in the plane of a and b. e is for a held strain, and d for a free crystal. Both change sign in the inverted crystal.", "The values leave out spin–orbit coupling."], "values": {"largest_longitudinal_e_C_per_m2": 0.09, "largest_longitudinal_d_pC_per_N": 2.2, "largest_shear_d_pC_per_N": 5.8, "size_of_hydrostatic_d_pC_per_N": 0.0, "largest_longitudinal_g_mV_m_per_N": 16.4, "largest_thickness_coupling_k2_percent": 0.0, "largest_shear_thickness_coupling_k2_percent": 0.6, "largest_clamped_film_e31f_C_per_m2": 0.23, "largest_harvesting_figure_GPa": 0.41, "e_C_per_m2": {"e15": -0.13, "e31": 0.02}, "d_pC_per_N": {"d15": -5.8, "d31": 0.2}, "elastic_constants_GPa": {"C11": 190, "C12": 53.1, "C13": 117, "C33": 295, "C44": 22.4, "C66": 9.6}}, "structure": {"cell": {"a": 3.58, "c": 6.277}, "sites": [["Pt", "2g", 0, 0.5, 0.26], ["Se", "1a", 0, 0, 0], ["S", "1d", 0, 0, 0.5]], "relaxed_in": "r²SCAN", "starting_structure": "a calculated one, made by putting other elements into a structure from the Materials Project or the Crystallography Open Database and relaxing it with the learned potential PET-OMat"}, "ground_state": {"method": "r²SCAN", "program": "dft", "energy_above_hull_meV_per_atom": 23, "magnetic_order": "none"}, "notes_on_the_results": {"notes": ["The longitudinal e is largest in size along (x, y, z) = (0.82, 0.00, 0.58), at −0.09 C/m². Of that, +0.04 comes from the electrons with the atoms held, and −0.13 from the atoms' shifts, to which the vibration at 228 cm⁻¹ (75% Se, 15% S and 11% Pt, by kinetic energy) gives −0.12.", "A plate's most nearly longitudinal thickness vibration has a coupling k² of under 0.1%, however the plate is cut. A shear thickness vibration's k² is up to 0.6%, with the normal along a. Its motion is along (x, y, z) = (0.00, 0.00, 1.00), with an e of 0.13 C/m² in size and a stiffness at zero field of 22.4 GPa. The static permittivity along that normal is 13.4.", "In a film that its substrate holds in the plane, the transverse coefficient e₃₁,f, which is the charge on its faces for a stretch in the plane, is up to 0.23 C/m² in size, with the film's normal along (x, y, z) = (0.94, 0.00, 0.35). With that normal, e₃₁,f is +0.23 C/m² for a stretch along (x, y, z) = (−0.35, 0.00, 0.94), against +0.07 for one across that. Of the +0.23, −0.07 comes from the electrons with the atoms held, and +0.30 from the atoms' shifts, to which the vibration at 228 cm⁻¹ (75% Se, 15% S and 11% Pt, by kinetic energy) gives +0.28. The harvesting figure e₃₁,f²/ε is up to 0.41 GPa, with the normal along (x, y, z) = (0.94, 0.00, 0.34), where the film's relative permittivity is 13.9.", "In size, the largest longitudinal d is 2.2 pC/N, along (x, y, z) = (0.82, 0.00, 0.58). The largest voltage coefficient g of a plate with electrodes on its faces, which is d over the free crystal's permittivity, both along its normal, is 16.4 mV m/N, along (x, y, z) = (0.84, 0.00, 0.54). The largest shear coefficient of any cut is 5.8 pC/N in size, with the field along a, and the shear in a plane that contains the field. The crystal isn't polar, so an equal pressure on all sides gives no polarisation.", "The remaining notes are on the crystal's structure and ground state.", "At its size, the gap in r²SCAN is typically 20 to 40% too narrow, by our tests, and can be under half the real one."]}, "run_times": {"this_property": ["r²SCAN DFPT Γ-point phonons, permittivity and Born charges with their ground state (4 atoms, 486 k-points, 1,152-point k-mesh for the density and further k-points of its own for the field's response): 33 s on 16 vCPUs (AMD EPYC).", "r²SCAN single point with Berry-phase polarisation, 5 runs (4 atoms, 1,352 k-points): 15 to 36 s each on 4 vCPUs (AMD EPYC), summing to 2.3 min.", "Together these used 18 vCPU-minutes."]}}